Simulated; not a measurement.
{"formula": "Cr3Ir", "space_group": "Pm-3n", "property": "relaxed structure and ground state", "method": {"name": "revPBE", "program": "dft", "in_general": "The crystal is relaxed with density functional theory in a plane-wave PAW code, using revPBE, a GGA functional, with spin. DFT starts from a learned potential's guess (PET-MAD or PET-OMat) where that lies near the starting structure, and from the starting structure too where the guess goes far. A few collinear magnetic orders are tried wherever a moment survives, and the relaxation keeps the starting symmetry unless such an order lowers it. All this is at 0 K, for perfectly ordered crystals, without zero-point energy, spin–orbit coupling, a Hubbard U or long-range dispersion forces."}, "values": {"volume_Å3_per_atom": 12.98, "density_g_per_cm3": 11.13, "formation_energy_eV_per_atom": -0.08, "band_gap_eV": 0.0, "magnetic_order": "antiferromagnetic", "net_spin_moment_μB_per_formula_unit": 0.0, "largest_atomic_spin_moment_μB": 1.23}, "structure": {"cell": {"a": 4.701}, "sites": [["Cr", "6c", 0.25, 0, 0.5], ["Ir", "2a", 0, 0, 0]], "relaxed_in": "revPBE", "starting_structure": "a measured one from the Crystallography Open Database", "before_relaxation": {"space_group": "Pm-3n", "cell": {"a": 4.685}, "sites": [["Cr", "6c", 0.25, 0, 0.5], ["Ir", "2a", 0, 0, 0]]}}, "measured": ["Measured at an unlisted temperature: a = 4.685 Å (Flükiger et al., Journal of Physics and Chemistry of Solids 32, 459, 1971; COD 1524369). The relaxed volume is 1.0% larger."], "notes_on_the_results": {"notes": ["Relaxed Cr₃Ir: space group Pm-3n, 8 atoms in the primitive cell, 12.98 Å³ per atom, 11.13 g/cm³", "Neighbours: Cr has 10 Cr (2 at 2.35 and 8 at 2.88 Å) and 4 Ir at 2.63 Å. Ir has 12 Cr at 2.63 Å [icosahedron].", "Formation energy: −0.080 eV per atom, from antiferromagnetic bcc Cr (space group Im-3m) and fcc Ir (space group Fm-3m).", "Magnetism: antiferromagnetic, with no net moment. Spins are opposed in all of the Cr–Cr pairs at 2.35 Å and in half at 2.88 Å. The spins form alternating (111) layers, 1.4 Å apart. The moments within atomic spheres, whose radii are about 0.4 of each atom's shortest bond and so grow with it, are Cr ±1.23 μB.", "This is the lowest state found from 18 collinear starts. On the structure relaxed from parallel spins, rougher runs with fewer k-points give the states these energies in meV per Cr, by the share of Cr–Cr pairs that are opposed: this order (all at 2.33 Å, half at 2.86 Å and none at 4.66 Å), −27; 2/3 at 2.33 Å, 1/3 at 2.86 Å and 2/3 at 4.66 Å (0.5 to 1.3 μB on Cr), −10.9; all at 2.33 Å and 2/3 at 4.66 Å (1.3 μB on only 1/3 of the Cr), −7.5; all at 2.33 Å and none at 4.66 Å (0.9 μB on only 1/3 of the Cr), −4.6; no moments, 0. With each relaxed and with the full k-points, this state lies 34 meV per Cr below the state without moments. The list leaves out further states, from −15.2 up.", "This order strains the crystal by up to 0.7%, which is averaged out in the structure above.", "Band gap (revPBE): none, so it is a metal. The density of states at the Fermi level, averaged over about 0.1 eV, is 1.21 per eV per atom."]}, "run_times": {"this_calculation": ["revPBE single point, 24 runs: from 3 s (8 atoms, 500 k-points, light settings) to 79 s (16 atoms, 250 k-points, spin-polarised, light settings) on 4 vCPUs, summing to 7.9 min.", "revPBE single point, 2 runs (16 atoms, spin-polarised, light settings): 7 s (6×6×6 k-mesh) and 8 s (250 k-points) on 16 vCPUs (AMD EPYC).", "revPBE relaxation, 5 runs (8 atoms, 500 k-points): from 5 s (5 steps) to 31 s (spin-polarised, 6 steps) on 4 vCPUs (AMD EPYC), summing to 1.8 min.", "revPBE relaxation, 2 runs (8 atoms, 500 k-points, spin-polarised): 9 s (6 steps) and 9 s (7 steps) on 16 vCPUs (AMD EPYC).", "revPBE single point with band energies (8 atoms, 864 k-points, bands at 213 k-points, spin-polarised): 13 s on 16 vCPUs (AMD EPYC).", "Together these used 51 vCPU-minutes."]}}